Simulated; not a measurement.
{"subject": "A step of wet etching: the Ga–O bond of Ga(OH)₂(H₂O)–OGa(OH)₂(H₂O), attacked in water by HO₂⁻, keeping its O–O bond, with 3 further water molecules", "context": "The cluster is a free molecule that stands for one site of Ga₂O₃, with no lattice to hold it. A metal starts with at most four neighbours here, fewer than it has in many solids, and so may react far more easily than its film. Its levels include its uptake of water, which is taken to be fast, so they aren't like for like with a nonmetal's. It can take up only the case's own few waters, which it shares with any second metal, so it may still have too few. The etchant is met in the SC-1 clean. Clusters and etchants are crossed systematically, so this needn't be a workable etch, and one step's rate isn't a film's etch rate.", "cluster_smiles": "[OH][Ga]([OH])(<-[OH2])[O:2][Ga:1]([OH])([OH])<-[OH2]", "etchant_smiles": "[O-:3]O", "numbered_atoms": "1 is the centre, 2 leaves it, and 3 or an atom like it attacks. Protons on N, O, S and halogens are free to move, so the names are of the starting forms.", "total_charge": -1, "method": {"search": "A learned potential (OrbMol-v2), with a correction for the solvent that we fitted to DFT, searched at random for the complexes, intermediates and saddles, with protons passing directly or by way of the other molecules. It kept only paths on which the named etchant breaks the named bond, though a water may bind the centre too, and which leave the cluster's other bonds whole. So an attack by another of the molecules, on another bond or on a capping group may be faster. It also left out structures with a further bridge to a metal, which can be much lower. Most of that search ran on a quicker network that we taught to copy the potential, which then refined the lowest. A second search tried more of the waters on each metal, and other ways of sharing them and their protons, at the minima and saddles of the likelier paths, and a third did so again at those that then seemed to decide the barrier. DFT converged those that seemed clearly lower, and ωB97M-V chose among them. B3LYP-D4 binds each of a metal's ligands about 10 kJ/mol more weakly than ωB97M-V. That, and its liking for H₃O⁺, were then allowed for in choosing those forms, the paths and the side wells. All structures are closed shells, so no path by way of radicals, or of the solid's own electrons and holes, was searched.", "structures_and_vibrations": "B3LYP-D4 in PySCF, in a C-PCM continuum of water with SMD's radii (but at least 2 Å for metals), then converged the lowest candidates, followed each saddle downhill to both its ends by relaxations in short steps, and gave the vibrations, by differences of its forces. Its basis is def2-SVP on H to F, and def2-TZVP on heavier atoms without the main groups' f functions, with diffuse functions on N, chalcogens and halogens. Every structure, vibration and energy here is from DFT or beyond. ", "energies": "Final energies are single points by PySCF, in the def2-TZVPD basis with density fitting, in SMD's continuum of water at 25 °C, with SMD18's radii for Br and I and at least 2 Å for each metal. Elements past Kr have def2's scalar-relativistic core potentials, and there is no other relativity, no spin–orbit coupling and no counterpoise correction. The second continuum is C-PCM, with 1.2 times the van der Waals radii (1.32 Å for H, and at least 2.4 Å for metals) and no surface tensions. The values in a vacuum are on the same structures. There most ions with two or more negative charges don't bind their last electrons, which only the basis holds in. CCSD(T) is a composite estimate of its basis limit in a vacuum, with ωB97M-V's solvation energy added: Hartree–Fock in quadruple zeta, MP2's correlation extrapolated from triple and quadruple zeta (both by PySCF), and Psi4's DLPNO-CCSD(T) less its local MP2 in triple zeta, with its normal cut-offs, but for a tight one on pairs and looser ones on triples. The bases are jun-cc-pV(n+d)Z for H, B to F and Al to Cl, cc-pwCVnZ for the d block, and aug-cc-pwCVnZ less its highest diffuse shell for the heavier p block, with core potentials from Cu on. The d block's outer cores and the heavier p block's d shells are correlated, and other cores are frozen. On 14 small reactions of ours, the local approximation was 0.014 eV (0.6% of their mean size) from canonical CCSD(T) on average, and at most 0.04 eV (3%), and bound every complex a little too weakly.", "charges_and_bond_orders": "Charges, Wiberg's bond orders (both in intrinsic atomic orbitals) and frontier levels are ωB97M-V's in SMD. Atoms are numbered by their lines in that point's own structure, and angles are in degrees.", "free_energies": "A free energy adds to each method's energy the zero-point and thermal terms of a rigid rotor and harmonic oscillator, with Grimme's free-rotor entropy for soft modes, at 1 mol/L. Each state is the lowest arrangement that was found for it, with no symmetry number or entropy of conformers, so values are for one bond. Changes of conformer and of hydrogen bonds, the moves of protons away from an intermediate's centre or within the reactants' and products' complexes, and a metal's uptake of water are all taken to be fast.", "barriers_and_rates": "The barrier is the largest rise in free energy along the path, from the separate reactants, their complex, or any intermediate that is reached before that rise's top. B3LYP-D4, with estimated thermal terms, judges which minima off the path are so reached. But where such a minimum seemed deep enough to raise the barrier, and its way in lay within about 30 kJ/mol of that top, ωB97M-V at 25 °C settles it for all methods. Every method's barrier is along the path that is lowest by ωB97M-V, which needn't be its own lowest. Rates are Eyring's, with no tunnelling or recrossing. The continuum is that of pure water at 25 °C at every temperature, which is a rough stand-in for a hot or concentrated bath, and its own entropy is counted in the energy. Bringing molecules together costs a gas's entropy here, so a barrier from the separate reactants probably grows too fast with temperature, by roughly 15 kJ/mol in 100 K, and these rates give no reliable activation energy."}, "known_errors": "These calculations missed their check against measurements, in every method. On 31 measured rates of molecules in water, ωB97M-V's barriers are 13 kJ/mol (17%) off on average, which is over a hundredfold in rate. It orders 49 of 53 clearly different pairs of molecules' rates rightly, but its differences are about as far off as the measured ones are large. Against 19 etch rates of Si, Ge and their compounds, each taken as one site's barrier, it's 27 kJ/mol (30%) off, and orders only 16 of 21 clear pairs rightly, so it doesn't predict selectivities. Its 22 activation energies are 30 kJ/mol (51%) too low on average. No molecule tested an oxidation, fluoride's attack on Si, or any bond of Si or Ge but Si–O, and nothing tested HfO₂, ZrO₂, a low-k film or any III–V compound but AlN. For metals, ωB97M-V's barriers are 15 kJ/mol (29%) too low on average for eight exchanges on dissolved Al and Ga. Against nine etch rates of metals' oxides they are 44 (54%) too low, and order only 8 of 14 clear pairs rightly. In our own tests, three new searches in place of the one, with an earlier and less thorough way of following them up, moved 102 barriers by 4 kJ/mol (6%) on average, 13 of them by over 10, and by at most 26. Converging and vibrating the structures again in a triple-zeta basis on every atom moved 21 smaller cases' barriers by 1.2 kJ/mol (1.4%) on average, and by at most 4. The forces leave out the grid's response. Adding it, on a finer grid, moved 34 structures' free energies by 0.3 kJ/mol on average (0.4% of a typical barrier), and by at most 3.", "separate_reactants": {"about": "The zero of every level is the cluster alone at 1 mol/L, and the etchant together with its waters at 1 mol/L, each in the continuum. The cluster's form has OH(Ga) and OH(Ga)(Ga) in place of the named form's O(Ga)(Ga) and OH₂(Ga), since none was found that is clearly lower by ωB97M-V. Its metal has taken up no more water there, so the other levels include any that it then binds. The etchant's waters are arranged as in a further search, for forms with fewer hydrogen bonds, whose softer vibrations lower the free energy. ", "cluster": {"centre": "Ga6", "centre's_charge": 1.41, "centre's_neighbours": [{"atoms": "Ga6–O5", "group": "OH(Ga), which leaves", "length_ang": 1.939, "bond_order": 0.45, "charge": -0.82, "hydrogen_bonds_accepted": 0}, {"atoms": "Ga6–O7", "group": "OH", "length_ang": 1.832, "bond_order": 0.71, "charge": -0.93, "hydrogen_bonds_accepted": 0, "angle_from_the_leaving_atom": 109}, {"atoms": "Ga6–O8", "group": "OH", "length_ang": 1.834, "bond_order": 0.71, "charge": -0.94, "hydrogen_bonds_accepted": 0, "angle_from_the_leaving_atom": 111}, {"atoms": "Ga6–O9", "group": "OH", "length_ang": 1.877, "bond_order": 0.58, "charge": -0.85, "hydrogen_bonds_accepted": 1, "angle_from_the_leaving_atom": 97}], "highest_filled_eV": -10.924, "lowest_empty_eV": 0.273}, "etchant_with_its_waters": {"molecules": "HO₂⁻ + 3 H₂O", "highest_filled_eV": -8.871, "imaginary_modes_counted_as_real_per_cm": ["54i"]}}, "mechanism": "binding first: the metal takes a new group, beside its waters or in place of one, and the bond breaks afterwards", "lowest_path_found": [{"point": "the reactants' complex", "molecules": "Ga₂H₇O₇⁻ + H₂O₂ + 3 H₂O", "free_energy_at_25_C_kJ_per_mol": {"ωB97M-V": -40.2, "PBE0-D3(BJ)": -41.7, "r²SCAN-D4": -46.1, "LC-ωPBE-D3(BJ)": -34.1, "ωB97M-V in C-PCM": -60.8}, "energy_without_thermal_terms_by_ωB97M-V_kJ_per_mol": -138.4, "centre": "Ga6", "centre's_charge": 1.38, "centre's_neighbours": [{"atoms": "Ga6–O5", "group": "OH(Ga), which leaves", "length_ang": 1.901, "bond_order": 0.5, "charge": -0.84, "hydrogen_bonds_accepted": 0}, {"atoms": "Ga6–O7", "group": "OH", "length_ang": 1.842, "bond_order": 0.71, "charge": -0.93, "hydrogen_bonds_accepted": 0, "angle_from_the_leaving_atom": 111}, {"atoms": "Ga6–O8", "group": "OH", "length_ang": 1.86, "bond_order": 0.63, "charge": -0.88, "hydrogen_bonds_accepted": 1, "angle_from_the_leaving_atom": 104}, {"atoms": "Ga6–O9", "group": "OH", "length_ang": 1.862, "bond_order": 0.61, "charge": -0.87, "hydrogen_bonds_accepted": 2, "angle_from_the_leaving_atom": 103}]}, {"point": "saddle 1", "what": "Between the two ends of its descents, Ga6–O10 forms and H25 moves from O10 to O4.", "unstable_mode_per_cm": "448i", "that_mode_mostly_changes": ["O10–H25", "O4–H25"], "free_energy_at_25_C_kJ_per_mol": {"ωB97M-V": -7.2, "PBE0-D3(BJ)": 3.8, "r²SCAN-D4": -20.5, "LC-ωPBE-D3(BJ)": 6.5, "ωB97M-V in C-PCM": -24.7}, "energy_without_thermal_terms_by_ωB97M-V_kJ_per_mol": -102.5, "centre": "Ga6", "centre's_charge": 1.29, "centre's_neighbours": [{"atoms": "Ga6–O5", "group": "OH(Ga), which leaves", "length_ang": 1.962, "bond_order": 0.43, "charge": -0.82, "hydrogen_bonds_accepted": 0}, {"atoms": "Ga6–O8", "group": "OH", "length_ang": 1.935, "bond_order": 0.52, "charge": -0.87, "hydrogen_bonds_accepted": 2, "angle_from_the_leaving_atom": 90}, {"atoms": "Ga6–O9", "group": "OH", "length_ang": 1.886, "bond_order": 0.6, "charge": -0.92, "hydrogen_bonds_accepted": 1, "angle_from_the_leaving_atom": 119}, {"atoms": "Ga6–O10", "group": "O(O)", "length_ang": 2.155, "bond_order": 0.32, "charge": -0.47, "hydrogen_bonds_accepted": 1, "angle_from_the_leaving_atom": 79}, {"atoms": "Ga6–O13", "group": "OH", "length_ang": 1.863, "bond_order": 0.67, "charge": -0.94, "hydrogen_bonds_accepted": 0, "angle_from_the_leaving_atom": 116}], "other_changing_bonds": [{"atoms": "O4–H25", "length_ang": 1.181, "bond_order": 0.45}, {"atoms": "O10–H25", "length_ang": 1.236, "bond_order": 0.39}]}, {"point": "intermediate 1", "what": "an intermediate with the bond whole, and a new group other than water on the metal", "molecules": "Ga₂H₇O₈⁻ + 4 H₂O", "free_energy_at_25_C_kJ_per_mol": {"ωB97M-V": -39.4, "PBE0-D3(BJ)": -41.8, "r²SCAN-D4": -47.2, "LC-ωPBE-D3(BJ)": -31.8, "ωB97M-V in C-PCM": -62.1}, "energy_without_thermal_terms_by_ωB97M-V_kJ_per_mol": -137.2, "centre": "Ga6", "centre's_charge": 1.36, "centre's_neighbours": [{"atoms": "Ga6–O5", "group": "OH(Ga), which leaves", "length_ang": 1.902, "bond_order": 0.5, "charge": -0.84, "hydrogen_bonds_accepted": 0}, {"atoms": "Ga6–O7", "group": "OH", "length_ang": 1.85, "bond_order": 0.66, "charge": -0.89, "hydrogen_bonds_accepted": 1, "angle_from_the_leaving_atom": 104}, {"atoms": "Ga6–O8", "group": "OH", "length_ang": 1.84, "bond_order": 0.71, "charge": -0.93, "hydrogen_bonds_accepted": 0, "angle_from_the_leaving_atom": 111}, {"atoms": "Ga6–O10", "group": "O(O)", "length_ang": 1.886, "bond_order": 0.57, "charge": -0.55, "hydrogen_bonds_accepted": 1, "angle_from_the_leaving_atom": 107}]}, {"point": "saddle 2", "what": "Between the two ends of its descents, Ga6–O5 breaks.", "unstable_mode_per_cm": "81i", "that_mode_mostly_changes": ["O5–Ga6"], "free_energy_at_25_C_kJ_per_mol": {"ωB97M-V": -4.9, "PBE0-D3(BJ)": -2.8, "r²SCAN-D4": -12.1, "LC-ωPBE-D3(BJ)": 4.1, "ωB97M-V in C-PCM": -28.3}, "energy_without_thermal_terms_by_ωB97M-V_kJ_per_mol": -98.2, "centre": "Ga6", "centre's_charge": 1.33, "centre's_neighbours": [{"atoms": "Ga6–O5", "group": "OH(Ga), which leaves", "length_ang": 2.701, "bond_order": 0.12, "charge": -0.88, "hydrogen_bonds_accepted": 0}, {"atoms": "Ga6–O7", "group": "OH", "length_ang": 1.848, "bond_order": 0.67, "charge": -0.89, "hydrogen_bonds_accepted": 1, "angle_from_the_leaving_atom": 80}, {"atoms": "Ga6–O8", "group": "OH₂", "length_ang": 1.939, "bond_order": 0.46, "charge": -0.73, "hydrogen_bonds_accepted": 0, "angle_from_the_leaving_atom": 84}, {"atoms": "Ga6–O9", "group": "OH", "length_ang": 1.849, "bond_order": 0.66, "charge": -0.89, "hydrogen_bonds_accepted": 1, "angle_from_the_leaving_atom": 71}, {"atoms": "Ga6–O11", "group": "O(O)", "length_ang": 1.903, "bond_order": 0.56, "charge": -0.58, "hydrogen_bonds_accepted": 0, "angle_from_the_leaving_atom": 169}]}, {"point": "the products' complex", "molecules": "GaH₄O₅⁻ + GaH₅O₄ + 3 H₂O", "free_energy_at_25_C_kJ_per_mol": {"ωB97M-V": -17.7, "PBE0-D3(BJ)": -24.3, "r²SCAN-D4": -30.1, "LC-ωPBE-D3(BJ)": -12.6, "ωB97M-V in C-PCM": -36.1}, "energy_without_thermal_terms_by_ωB97M-V_kJ_per_mol": -114.9, "centre": "Ga6", "centre's_charge": 1.34, "centre's_neighbours": [{"atoms": "Ga6–O5", "group": "OH₂(Ga), which leaves", "length_ang": 3.597, "bond_order": 0, "charge": -0.74, "hydrogen_bonds_accepted": 0}, {"atoms": "Ga6–O7", "group": "OH", "length_ang": 1.847, "bond_order": 0.69, "charge": -0.94, "hydrogen_bonds_accepted": 0}, {"atoms": "Ga6–O8", "group": "OH", "length_ang": 1.86, "bond_order": 0.64, "charge": -0.89, "hydrogen_bonds_accepted": 1}, {"atoms": "Ga6–O9", "group": "OH", "length_ang": 1.85, "bond_order": 0.66, "charge": -0.92, "hydrogen_bonds_accepted": 1}, {"atoms": "Ga6–O11", "group": "O(O)", "length_ang": 1.929, "bond_order": 0.5, "charge": -0.53, "hydrogen_bonds_accepted": 1}], "imaginary_modes_counted_as_real_per_cm": ["58i"]}], "barrier": {"at_25_C_kJ_per_mol": {"ωB97M-V": 35.3, "PBE0-D3(BJ)": 45.5, "r²SCAN-D4": 35.2, "LC-ωPBE-D3(BJ)": 40.5, "ωB97M-V in C-PCM": 36.0}, "range_over_the_methods_kJ_per_mol": 10.3, "that_range_as_percent_of_ωB97M-V's_barrier": 29, "by_ωB97M-V_it_runs": "from the reactants' complex to saddle 2", "its_parts_by_ωB97M-V_kJ_per_mol": {"energy_in_a_vacuum": 32.6, "the_continuum": 7.6, "zero_point_energy": -5.0, "thermal_enthalpy": -0.3, "minus_T_times_entropy": 0.3}, "the_same_rise_by_the_structures'_B3LYP-D4_kJ_per_mol": 37.6}, "rates": [{"celsius": 25, "barrier_by_ωB97M-V_kJ_per_mol": 35.3, "log10_of_the_rate_per_second_with_1_mol_per_L_of_etchant": {"ωB97M-V": 6.6, "PBE0-D3(BJ)": 4.8, "r²SCAN-D4": 6.6, "LC-ωPBE-D3(BJ)": 5.7, "ωB97M-V in C-PCM": 6.5}}, {"celsius": 80, "barrier_by_ωB97M-V_kJ_per_mol": 35.4, "log10_of_the_rate_per_second_with_1_mol_per_L_of_etchant": {"ωB97M-V": 7.6, "PBE0-D3(BJ)": 6.0, "r²SCAN-D4": 7.6, "LC-ωPBE-D3(BJ)": 6.7, "ωB97M-V in C-PCM": 7.4}}], "other_minima": [{"point": "intermediate 2", "what": "an intermediate with the bond whole, and a new group other than water on the metal", "molecules": "Ga₂H₇O₈⁻ + 4 H₂O", "free_energy_at_25_C_kJ_per_mol": {"ωB97M-V": -21.4, "PBE0-D3(BJ)": -23.9, "r²SCAN-D4": -33.2, "LC-ωPBE-D3(BJ)": -16.2, "ωB97M-V in C-PCM": -40.2}, "energy_without_thermal_terms_by_ωB97M-V_kJ_per_mol": -117.0, "centre": "Ga6", "centre's_charge": 1.32, "centre's_neighbours": [{"atoms": "Ga6–O5", "group": "O(Ga), which leaves", "length_ang": 1.85, "bond_order": 0.62, "charge": -0.97, "hydrogen_bonds_accepted": 2}, {"atoms": "Ga6–O7", "group": "OH", "length_ang": 1.866, "bond_order": 0.63, "charge": -0.9, "hydrogen_bonds_accepted": 1, "angle_from_the_leaving_atom": 113}, {"atoms": "Ga6–O8", "group": "OH", "length_ang": 1.85, "bond_order": 0.7, "charge": -0.94, "hydrogen_bonds_accepted": 0, "angle_from_the_leaving_atom": 110}, {"atoms": "Ga6–O10", "group": "O(O)", "length_ang": 1.911, "bond_order": 0.52, "charge": -0.54, "hydrogen_bonds_accepted": 1, "angle_from_the_leaving_atom": 109}]}], "ways_into_side_wells": [{"from": "intermediate 1", "to": "intermediate 2", "point": "saddle 3", "what": "Between the two ends of its descents, H27 moves from O5 to O13 and H28 moves from O13 to O9.", "unstable_mode_per_cm": "804i", "that_mode_mostly_changes": ["O9–H28", "O13–H28"], "free_energy_at_25_C_kJ_per_mol": {"ωB97M-V": -2.2, "PBE0-D3(BJ)": -14.4, "r²SCAN-D4": -27.7, "LC-ωPBE-D3(BJ)": -0.3, "ωB97M-V in C-PCM": -22.6}, "energy_without_thermal_terms_by_ωB97M-V_kJ_per_mol": -91.8, "centre": "Ga6", "centre's_charge": 1.32, "centre's_neighbours": [{"atoms": "Ga6–O5", "group": "O(Ga), which leaves", "length_ang": 1.848, "bond_order": 0.63, "charge": -0.96, "hydrogen_bonds_accepted": 1}, {"atoms": "Ga6–O7", "group": "OH", "length_ang": 1.868, "bond_order": 0.62, "charge": -0.9, "hydrogen_bonds_accepted": 1, "angle_from_the_leaving_atom": 107}, {"atoms": "Ga6–O8", "group": "OH", "length_ang": 1.854, "bond_order": 0.69, "charge": -0.94, "hydrogen_bonds_accepted": 0, "angle_from_the_leaving_atom": 113}, {"atoms": "Ga6–O10", "group": "O(O)", "length_ang": 1.905, "bond_order": 0.54, "charge": -0.55, "hydrogen_bonds_accepted": 1, "angle_from_the_leaving_atom": 111}], "other_changing_bonds": [{"atoms": "O5–H27", "length_ang": 1.389, "bond_order": 0.26}, {"atoms": "O9–H28", "length_ang": 1.22, "bond_order": 0.41}, {"atoms": "O13–H27", "length_ang": 1.083, "bond_order": 0.57}, {"atoms": "O13–H28", "length_ang": 1.201, "bond_order": 0.43}]}, {"from": "the reactants' complex", "to": "an intermediate with the bond whole, and a new group other than water on the metal", "point": "saddle 4", "what": "Between the two ends of its descents, Ga6–O10 forms.", "unstable_mode_per_cm": "31i", "that_mode_mostly_changes": ["Ga6–O10"], "free_energy_at_25_C_kJ_per_mol": {"ωB97M-V": 2.0, "PBE0-D3(BJ)": 5.9, "r²SCAN-D4": -6.2, "LC-ωPBE-D3(BJ)": 12.5, "ωB97M-V in C-PCM": -19.4}, "energy_without_thermal_terms_by_ωB97M-V_kJ_per_mol": -97.8, "centre": "Ga6", "centre's_charge": 1.32, "centre's_neighbours": [{"atoms": "Ga6–O5", "group": "O(Ga), which leaves", "length_ang": 1.821, "bond_order": 0.71, "charge": -0.99, "hydrogen_bonds_accepted": 1}, {"atoms": "Ga6–O7", "group": "OH", "length_ang": 1.835, "bond_order": 0.72, "charge": -0.92, "hydrogen_bonds_accepted": 0, "angle_from_the_leaving_atom": 120}, {"atoms": "Ga6–O8", "group": "OH", "length_ang": 1.863, "bond_order": 0.61, "charge": -0.87, "hydrogen_bonds_accepted": 2, "angle_from_the_leaving_atom": 119}, {"atoms": "Ga6–O9", "group": "OH₂", "length_ang": 2.016, "bond_order": 0.39, "charge": -0.71, "hydrogen_bonds_accepted": 0, "angle_from_the_leaving_atom": 99}, {"atoms": "Ga6–O10", "group": "OH(O)", "length_ang": 3.179, "bond_order": 0.05, "charge": -0.44, "hydrogen_bonds_accepted": 0, "angle_from_the_leaving_atom": 90}]}, {"from": "an intermediate with the bond whole, and a new group other than water on the metal", "to": "intermediate 2", "point": "saddle 5", "what": "Between the two ends of its descents, H19 moves from O10 to O12.", "unstable_mode_per_cm": "407i", "that_mode_mostly_changes": ["O12–H19", "O10–H19"], "free_energy_at_25_C_kJ_per_mol": {"ωB97M-V": -6.1, "PBE0-D3(BJ)": -13.7, "r²SCAN-D4": -24.6, "LC-ωPBE-D3(BJ)": -2.4, "ωB97M-V in C-PCM": -27.0}, "energy_without_thermal_terms_by_ωB97M-V_kJ_per_mol": -99.7, "centre": "Ga6", "centre's_charge": 1.34, "centre's_neighbours": [{"atoms": "Ga6–O5", "group": "O(Ga), which leaves", "length_ang": 1.818, "bond_order": 0.72, "charge": -0.99, "hydrogen_bonds_accepted": 1}, {"atoms": "Ga6–O7", "group": "OH", "length_ang": 1.853, "bond_order": 0.65, "charge": -0.89, "hydrogen_bonds_accepted": 1, "angle_from_the_leaving_atom": 111}, {"atoms": "Ga6–O8", "group": "OH", "length_ang": 1.846, "bond_order": 0.67, "charge": -0.89, "hydrogen_bonds_accepted": 1, "angle_from_the_leaving_atom": 113}, {"atoms": "Ga6–O10", "group": "OH(O)", "length_ang": 1.989, "bond_order": 0.41, "charge": -0.43, "hydrogen_bonds_accepted": 0, "angle_from_the_leaving_atom": 108}], "other_changing_bonds": [{"atoms": "O10–H19", "length_ang": 1.171, "bond_order": 0.45}, {"atoms": "O12–H19", "length_ang": 1.252, "bond_order": 0.38}]}], "net_reaction": {"about": "That bond's reaction with the neutral reagent, between separate molecules in the continuum with no explicit water, each at 1 mol/L but for water, which is pure. The form of [OH][Ga]([OH])(<-[OH2])[O][Ga]([OH])([OH])<-[OH2] that is used has OH(Ga) and OH(Ga)(Ga) in place of the named form's O(Ga)(Ga) and OH₂(Ga), since none was found that is clearly lower by ωB97M-V. Against eight measured equilibria, ωB97M-V's net reactions are 28 kJ/mol (109%) too favourable for the four in which HF replaces a borate's OH, and 6 (47%) off on average for the rest.", "smiles": "OO + [OH][Ga]([OH])(<-[OH2])[O][Ga]([OH])([OH])<-[OH2] >> O[O][Ga]([OH])([OH])<-[OH2] + [OH][Ga]([OH])([OH])<-[OH2]", "free_energy_at_25_C_kJ_per_mol": {"ωB97M-V": 47.5, "PBE0-D3(BJ)": 55.0, "r²SCAN-D4": 52.2, "LC-ωPBE-D3(BJ)": 53.4, "CCSD(T)": 43.2, "ωB97M-V in C-PCM": 57.2}, "energy_without_thermal_terms_by_ωB97M-V_kJ_per_mol": 59.3}, "other_saddles_or_held_points": {"about": "These are the structures' own B3LYP-D4 energies, with no thermal terms, above the reactants' complex. None is on the paths above.", "list": [{"between": ["the reactants' complex", "an intermediate with the bond whole, and a new group other than water on the metal"], "is_a_saddle": true, "energy_kJ_per_mol": 44.3, "changing_bonds_ang": ["Ga–O 2.80"]}, {"between": ["intermediate 1", "an intermediate with the bond whole, and a new group other than water on the metal"], "is_a_saddle": true, "energy_kJ_per_mol": 56.9, "changing_bonds_ang": ["O–H 1.40", "O–H 1.25", "O–H 1.08", "O–H 1.18"]}, {"between": ["the products' complex", "an intermediate with the bond whole, and a new group other than water on the metal"], "is_a_saddle": true, "energy_kJ_per_mol": 57.0, "changing_bonds_ang": ["O–Ga 2.69", "O–H 1.09", "O–H 1.37"]}]}, "starts_in_the_search": 10091, "series": ["M(OH)₂(H₂O)–OM(OH)₂(H₂O), in which what changes is the element M", "Ga(OH)₂(H₂O) bound to a metal through O, in which what changes is the group that leaves", "Ga(OH)₂(H₂O)–OGa(OH)₂(H₂O) with each etchant"], "structures_ang": {"the separate cluster": ["O 1.829 2.489 -0.461", "Ga 1.471 0.730 -0.141", "O 2.714 -0.422 0.533", "O 0.746 0.030 -1.801", "O -0.100 0.501 0.913", "Ga -1.628 -0.670 0.683", "O -3.132 0.210 1.251", "O -1.444 -2.190 1.691", "O -1.469 -0.899 -1.173", "H 2.620 2.787 0.013", "H 3.601 -0.238 0.189", "H -0.212 -0.399 -1.641", "H 0.670 0.684 -2.516", "H -3.333 0.975 0.692", "H -0.655 -2.691 1.438", "H -0.054 0.915 1.790", "H -1.624 -1.813 -1.457"], "the reactants' complex": ["O -0.256 -3.133 -0.891", "Ga -0.491 -1.300 -1.072", "O -1.971 -0.740 -1.997", "O 1.108 -0.685 -1.808", "O -0.645 -0.546 0.686", "Ga -1.514 1.082 1.145", "O -2.581 0.874 2.632", "O -0.105 2.231 1.540", "O -2.412 1.537 -0.421", "O 1.865 1.683 -1.048", "O 2.144 1.609 0.365", "O 1.789 -0.870 1.682", "O 2.184 -3.220 0.291", "O -0.544 2.951 -1.898", "H -0.980 -3.551 -0.402", "H -2.294 0.082 -1.568", "H 1.591 0.737 -1.294", "H 1.824 -1.324 -1.674", "H -3.340 0.301 2.442", "H -0.348 3.162 1.431", "H 0.226 -0.672 1.169", "H -3.270 1.955 -0.253", "H 1.269 1.890 0.789", "H 2.133 -0.121 1.149", "H 2.034 -1.693 1.193", "H 2.273 -3.989 0.874", "H 1.278 -3.297 -0.112", "H 0.286 2.566 -1.550", "H -1.253 2.480 -1.401"], "saddle 1": ["O 1.355 3.342 0.397", "Ga 1.043 1.563 -0.016", "O 1.955 0.614 -1.337", "O 2.064 0.729 1.505", "O -0.541 0.699 0.679", "Ga -0.774 -1.238 0.888", "O 0.251 -1.063 -2.713", "O -1.748 -1.306 -0.782", "O 0.642 -2.396 0.430", "O 0.531 -0.813 2.550", "O 1.306 -1.992 2.894", "O -2.421 0.921 -2.003", "O -2.158 -1.765 2.018", "O -0.203 2.313 -1.592", "H 1.945 3.432 1.159", "H 2.668 0.096 -0.936", "H 2.406 1.367 2.150", "H -1.364 1.077 0.333", "H 0.879 -0.472 -2.231", "H -2.320 -2.084 -0.849", "H -3.180 1.326 -1.557", "H 0.366 -3.067 -0.210", "H 1.277 -2.468 2.022", "H -2.257 0.049 -1.527", "H 1.353 -0.021 2.076", "H -1.848 -1.781 2.935", "H -0.474 -1.214 -2.063", "H 0.286 2.364 -2.428", "H -1.039 1.791 -1.792"], "intermediate 1": ["O -1.236 -0.925 -1.643", "Ga -1.947 -0.229 -0.071", "O -3.187 -1.395 0.631", "O -2.519 1.516 -0.354", "O -0.452 -0.103 1.101", "Ga 0.805 1.310 1.305", "O 2.444 0.467 1.144", "O 0.463 2.264 2.841", "O 0.888 -2.588 -1.186", "O 0.570 2.458 -0.173", "O -0.601 3.304 0.007", "O 0.582 0.988 -2.472", "O 0.540 -2.521 1.484", "O 2.698 -0.498 -1.408", "H -1.916 -1.183 -2.282", "H -3.623 -1.025 1.413", "H 3.172 1.044 1.419", "H -3.272 1.746 0.211", "H 0.538 1.588 -1.687", "H 0.651 1.734 3.630", "H 0.078 -2.061 -1.403", "H 1.615 -1.925 -1.279", "H -1.359 2.664 -0.156", "H 2.026 0.053 -1.875", "H -0.099 0.301 -2.276", "H -0.152 -3.154 1.729", "H -0.079 -1.009 1.322", "H 0.696 -2.668 0.509", "H 2.675 -0.152 -0.481"], "saddle 2": ["O 2.333 0.447 0.141", "Ga 1.612 0.726 -1.586", "O 0.657 2.322 -1.668", "O 2.911 0.711 -2.902", "O 0.311 -0.601 -1.664", "Ga -1.057 -1.134 0.603", "O -0.052 -2.678 0.451", "O 0.053 0.273 1.343", "O -2.245 -0.589 -0.705", "O -1.557 -1.778 3.211", "O -2.298 -1.358 2.027", "O 2.670 -2.289 0.421", "O -0.801 2.593 0.583", "O -3.331 1.801 -0.185", "H 2.938 1.140 0.443", "H 1.224 3.077 -1.886", "H -1.756 -2.730 3.255", "H 3.534 -0.020 -2.772", "H -0.288 -3.298 1.157", "H 1.003 0.305 0.975", "H 0.683 -1.457 -1.922", "H -1.672 -0.454 -1.482", "H -3.934 1.698 0.566", "H 2.693 -1.309 0.344", "H 1.701 -2.482 0.444", "H -0.287 2.583 -0.271", "H -0.323 1.199 1.125", "H -2.984 0.883 -0.370", "H -1.738 2.418 0.323"], "the products' complex": ["O 1.504 -0.452 1.170", "Ga 1.873 -0.726 -0.634", "O 2.844 -2.242 -1.015", "O 2.635 0.791 -1.355", "O 0.124 -0.967 -1.417", "Ga -1.938 1.298 0.470", "O -3.112 2.713 0.641", "O -2.726 -0.299 1.008", "O -0.350 1.627 1.360", "O -1.170 2.213 -2.088", "O -1.526 0.990 -1.389", "O -1.375 -2.438 0.090", "O 1.017 2.869 -0.682", "O 0.422 -2.713 2.169", "H 2.291 -0.171 1.661", "H 2.501 -3.011 -0.536", "H -0.315 2.490 -1.646", "H 2.822 0.702 -2.302", "H -2.709 3.540 0.336", "H -3.665 -0.333 0.771", "H -0.452 -1.613 -0.871", "H 0.253 0.848 1.344", "H -0.454 -0.122 -1.485", "H -0.774 -2.663 0.840", "H -1.932 -1.689 0.441", "H 0.595 2.509 0.140", "H 1.658 2.163 -0.951", "H 1.072 -3.424 2.070", "H 0.886 -1.890 1.857"], "intermediate 2": ["O -0.802 -1.355 -1.672", "Ga -1.589 -0.640 -0.019", "O -2.512 -2.014 0.779", "O -2.697 0.737 -0.577", "O -0.188 0.022 0.957", "Ga 1.001 1.252 0.252", "O 2.372 0.467 -0.741", "O 1.639 2.341 1.605", "O 1.624 -2.101 -1.051", "O 0.136 2.254 -1.126", "O -1.084 2.865 -0.615", "O -0.493 0.737 -3.215", "O 1.079 -2.223 1.697", "O -0.691 0.992 3.405", "H -0.675 -0.609 -2.344", "H -1.911 -2.608 1.253", "H 3.237 0.591 -0.324", "H -3.159 0.541 -1.405", "H 0.274 0.700 -3.806", "H 1.097 2.202 2.399", "H 0.131 -1.711 -1.480", "H 1.995 -1.178 -0.991", "H -1.739 2.107 -0.647", "H -0.545 0.587 2.506", "H -0.233 1.361 -2.477", "H 1.866 -2.002 2.217", "H 0.637 -1.348 1.503", "H 1.504 -2.342 -0.104", "H -0.272 0.375 4.022"], "saddle 3": ["O -1.189 -0.944 -1.580", "Ga -1.888 -0.211 0.009", "O -3.236 -1.350 0.579", "O -2.501 1.506 -0.422", "O -0.492 -0.129 1.223", "Ga 0.751 1.235 1.320", "O 2.433 0.452 1.106", "O 0.580 2.277 2.844", "O 0.843 -2.489 -1.023", "O 0.585 2.432 -0.153", "O -0.587 3.285 -0.006", "O 0.591 0.992 -2.455", "O 0.531 -2.369 1.369", "O 2.629 -0.573 -1.388", "H -1.875 -1.235 -2.198", "H -3.606 -1.064 1.427", "H 3.144 1.070 1.329", "H -3.275 1.748 0.108", "H 0.558 1.584 -1.660", "H 0.538 1.725 3.639", "H 0.025 -1.974 -1.322", "H 1.598 -1.839 -1.188", "H -1.346 2.652 -0.193", "H 2.002 0.016 -1.874", "H -0.086 0.304 -2.256", "H -0.135 -3.011 1.661", "H 0.067 -1.391 1.382", "H 0.708 -2.507 0.189", "H 2.633 -0.192 -0.468"], "saddle 4": ["O -1.657 -0.016 -1.869", "Ga -0.019 0.855 -2.159", "O -0.173 2.527 -2.951", "O 0.770 -0.330 -3.387", "O 0.931 0.959 -0.577", "Ga 1.186 -0.463 0.531", "O 2.739 -1.433 0.425", "O -0.278 -1.513 1.004", "O 1.259 0.521 2.289", "O 0.443 -2.449 -1.837", "O -0.995 -2.559 -1.987", "O -0.246 2.487 1.219", "O -2.272 0.420 0.930", "O -0.187 -1.238 3.691", "H -1.988 0.191 -0.971", "H -0.347 3.211 -2.287", "H 0.687 -1.744 -2.512", "H 1.673 -0.070 -3.621", "H 3.429 -0.936 -0.040", "H -0.491 -2.162 0.316", "H 0.748 1.364 2.163", "H 0.765 -0.011 2.978", "H -1.313 -1.600 -1.891", "H 0.192 2.075 0.414", "H -0.067 3.438 1.181", "H -1.615 -0.310 1.026", "H -1.748 1.228 1.091", "H -1.017 -0.890 4.051", "H -0.407 -1.550 2.779"], "saddle 5": ["O -1.128 -1.399 -1.903", "Ga -1.757 -0.502 -0.376", "O -3.338 -1.320 0.138", "O -1.987 1.278 -0.956", "O -0.500 -0.461 0.972", "Ga 0.817 0.786 1.084", "O 2.448 0.013 1.503", "O 0.318 2.265 2.070", "O -2.251 2.902 1.275", "O 1.214 1.410 -0.762", "O 0.341 2.403 -1.338", "O 1.324 -0.546 -2.181", "O 0.413 -2.969 0.917", "O 2.667 -1.982 -0.360", "H -1.161 -2.362 -1.799", "H -3.622 -1.010 1.011", "H 3.143 0.677 1.629", "H -2.596 1.354 -1.706", "H 1.263 0.503 -1.501", "H 0.979 2.973 2.037", "H -1.338 2.752 1.614", "H -2.270 2.356 0.456", "H -0.580 1.988 -1.252", "H 1.869 -1.146 -1.590", "H 0.384 -0.928 -2.136", "H 0.591 -3.268 1.820", "H 0.076 -2.030 1.010", "H 1.925 -2.498 0.036", "H 2.759 -1.238 0.288"]}, "run_times": ["search by a learned potential (OrbMol-v2) plus a model of solvation (29 atoms): 687 s on 32 vCPUs (AMD EPYC).", "convergence of saddles, with the descents to their ends, by B3LYP-D4 in C-PCM water, in PySCF, 12 runs (29 atoms): 293 to 1,519 s each on 16 vCPUs (AMD EPYC, Intel Xeon).", "relaxation of the lowest candidates by B3LYP-D4 in C-PCM water, in PySCF, 5 runs (29 atoms): 271 to 720 s each on 16 vCPUs (AMD EPYC, Intel Xeon).", "search by a learned potential (OrbMol-v2) plus a model of solvation, 8 runs (11 to 29 atoms): 89 to 2,448 s each on 16 vCPUs (AMD EPYC).", "vibrations by B3LYP-D4 in C-PCM water, in PySCF, 9 runs (29 atoms): 683 to 1,281 s each on 32 vCPUs (AMD EPYC).", "def2-TZVPD single points in PySCF, in four functionals in SMD water, and in ωB97M-V also in C-PCM and a vacuum, 14 runs (29 atoms): 708 to 1,320 s each on 8 vCPUs (AMD EPYC, Intel Xeon).", "relaxation of the lowest candidates by B3LYP-D4 in C-PCM water, in PySCF, 2 runs (17 atoms): 190 to 328 s each on 8 vCPUs (Intel Xeon).", "vibrations by B3LYP-D4 in C-PCM water, in PySCF, 2 runs (17 atoms): 333 to 353 s each on 16 vCPUs (AMD EPYC, Intel Xeon).", "def2-TZVPD single points in PySCF, in four functionals in SMD water, and in ωB97M-V also in C-PCM and a vacuum, 7 runs (4 to 17 atoms): 22 to 477 s each on 4 vCPUs (AMD EPYC, Intel Xeon).", "relaxation of the lowest candidates by B3LYP-D4 in C-PCM water, in PySCF, 5 runs (4 to 12 atoms): 19 to 161 s each on 4 vCPUs (AMD EPYC, Intel Xeon).", "vibrations by B3LYP-D4 in C-PCM water, in PySCF, 5 runs (4 to 12 atoms): 13 to 250 s each on 4 vCPUs (AMD EPYC).", "search by a learned potential (OrbMol-v2) plus a model of solvation, with no result as it stopped with an error: 42 s on 16 vCPUs (Intel Xeon).", "search by a learned potential (OrbMol-v2) plus a model of solvation, 2 runs (4 to 10 atoms): 60 to 220 s each on 4 vCPUs (AMD EPYC)."]}